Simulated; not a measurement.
{"molecule": "GeF2I2", "what": "The cross section and rate for the ionisation of difluorodiiodogermane by electrons, with its polarisability, in the gas", "formula": "F2GeI2", "about": "Each species is calculated as one molecule in vacuum, in its lowest form found. Molecules are chosen to fill series, and some have never been made.", "series": ["The ions of MF2I2, in the gas", "The ions of GeI2X2, in the gas", "The ions of GeF2X2, in the gas", "The ions of GeFₙI2, in the gas", "The ions of GeF₄₋ₙIₙ, in the gas", "The ions of GeF2Iₙ, in the gas"], "method": {"structure": "The lowest form found of the neutral, a singlet, from starts that the learned potential OrbMol-v2 proposed. It was relaxed in ωB97X-D3(BJ), in PySCF.", "cross_section": "The binary-encounter-Bethe (BEB) model of Kim and Rudd (Phys. Rev. A 50, 3954), a formula with no fitted constant, on the binding and kinetic energies of Hartree–Fock orbitals from PySCF 2.15.1. Those are in def2-TZVP. The level with the largest share (92%) of the orbital that ωB97X-D3(BJ)'s ion lacks is moved to ωB97M-V's vertical ionisation energy, as is any that lies above that, and the others keep Hartree–Fock's energies, which are often too deep. The rates depend strongly on those levels, so they're rougher than the peak. It's the total over all the ions that a collision gives, but leaves out excitation followed by autoionisation. Orbitals of like energies are listed together. Atoms beyond Ne have that basis uncontracted, and SBKJC core potentials, after Huo and Kim (Chem. Phys. Lett. 319, 576). Ionisation from those cores is left out.", "on_G₀W₀'s_levels": "The same sum, on ωB97X-D3(BJ)'s orbitals in that basis, with their binding energies from PySCF's G₀W₀ (density-fitted, by analytic continuation), and with no level moved. Each estimates a band of the photoelectron spectrum, without spin–orbit coupling, though beyond about 20 eV a real band often breaks up into satellites. Levels that DFT puts deeper than 40 eV only keep DFT's energies, and are marked so. A level's make-up is Löwdin's, in the free atoms' orbitals.", "dipole_and_polarisability": "ωB97M-V without its VV10 term, in PySCF, with all electrons in x2c-TZVPPall and diffuse functions. The polarisability is the electronic part alone, from the dipole in small static fields."}, "checks_against_measurements": ["On 13 measured peak cross sections of main-group molecules (etchants, CO2 and halides of Si, Ga, Ge and Sn), BEB on Hartree–Fock's levels is off by a mean of 1.54 Å² (20.6%), and it misses the limits that were set beforehand (20% in values, 50% in their differences, and 85% of those with the right sign). Its mean signed error is -9.8%, and its largest is 3.71 Å². Its differences between related molecules are 38% off, and 10 of the 11 that are clearly not zero have the right sign. On those 13, BEB on G₀W₀'s levels is off by 22.7%, and misses the limits too. On 7 more (alcohols, oxides of nitrogen and C2H2), which are too few to judge, the two are off by 12.5% and 20.6%, or 16.1% and 19.5% with a rough value for SiMe4.", "The rates, and the cross sections away from the peak, aren't checked.", "On 240 measured photoelectron bands up to 20 eV, of 50 small closed-shell molecules with no metal (matched in order), G₀W₀ is off by a mean of 0.24 eV (1.6%) and at most 1.0 eV, which passes the limit of 3% that was set beforehand. On 58 measured first bands of closed shells, many with heavy atoms, G₀W₀ is off by a mean of 0.15 eV (1.3%) and at most 0.5 eV, which passes the limit of 3% that was set beforehand. Radicals' aren't checked.", "On 16 measured polarisabilities (of hydrides, halides, three metallocenes and OsO4), ωB97M-V is off by a mean of 0.31 Å³ (3.6%), which passes the limit of 6% that was set beforehand, as do its trends. It had no case like this one, so this counts as unchecked."], "vertical_ionisation_energy_eV": {"ωB97M-V": 10.26, "PBE0-D3(BJ)": 9.97, "r²SCAN-D4": 9.83, "B2GP-PLYP-D3(BJ)": 10.11, "CCSD(T)": 10.22}, "Hartree–Fock_orbitals_[binding_eV,kinetic_eV,electrons]": [[10.9, 14.0, 2, "moved to the ionisation energy"], [11.1, 13.8, 2], [11.5, 14.0, 4], [12.7, 19.9, 2], [15.1, 32.0, 2], [17.4, 86.3, 2], [17.8, 83.4, 2], [18.4, 75.1, 4], [18.8, 75.7, 2], [21.1, 55.3, 2], [25.2, 10.5, 2], [26.2, 11.7, 2], [42.9, 103.1, 4], [715.5, 1013.4, 4]], "BEB_cross_section_Å²": {"12 eV": 0.593, "15 eV": 2.6, "20 eV": 5.65, "30 eV": 9.78, "50 eV": 12.8, "70 eV": 13.3, "100 eV": 12.7, "200 eV": 9.95, "500 eV": 5.82, "1000 eV": 3.53}, "its_peak": {"eV": 68, "Å²": 13.3}, "BEB_rate_coefficient_for_Maxwellian_electrons_m³_per_s": {"kT = 2 eV": {"value": 3.7e-16, "with_the_methods'_highest_and_lowest_ionisation_energies": [3.7e-16, 4.2e-16]}, "kT = 3 eV": {"value": 3.2e-15, "with_the_methods'_highest_and_lowest_ionisation_energies": [3.2e-15, 3.4e-15]}, "kT = 5 eV": {"value": 2e-14, "with_the_methods'_highest_and_lowest_ionisation_energies": [2e-14, 2.1e-14]}, "kT = 10 eV": {"value": 1e-13, "with_the_methods'_highest_and_lowest_ionisation_energies": [1e-13, 1e-13]}}, "on_G₀W₀'s_levels": {"G₀W₀_levels_[binding_eV,kinetic_eV,electrons,make-up]": [[10.6, 14.5, 4, "98% I 5p"], [11.1, 15.4, 4, "93% I 5p"], [12.2, 28.1, 2, "67% I 5p"], [14.1, 50.6, 2, "50% F 2p, 34% I 5p"], [14.9, 87.2, 2, "98% F 2p"], [15.2, 83.6, 2, "98% F 2p"], [16.0, 65.5, 4, "76% F 2p"], [16.6, 76.3, 2, "87% F 2p"], [19.0, 48.6, 2, "49% F 2p, 21% Ge 4s"], [22.1, 10.7, 2, "85% I 5s"], [22.9, 11.6, 2, "73% I 5s"], [36.6, 103.2, 4, "88% F 2s"], [673.8, 1012.9, 4, "100% F 1s", "DFT's"]], "BEB_cross_section_Å²": {"12 eV": 0.735, "15 eV": 2.86, "20 eV": 6.3, "30 eV": 10.9, "50 eV": 14.1, "70 eV": 14.6, "100 eV": 14.0, "200 eV": 11.0, "500 eV": 6.4, "1000 eV": 3.88}, "its_peak": {"eV": 68, "Å²": 14.6}, "BEB_rate_coefficient_for_Maxwellian_electrons_m³_per_s": {"kT = 2 eV": 4.2e-16, "kT = 3 eV": 3.5e-15, "kT = 5 eV": 2.3e-14, "kT = 10 eV": 1.1e-13}, "agreement": "Its first level, at 10.51 eV, is within 1% of ωB97M-V's vertical ionisation energy without its spin–orbit shift. Its peak is 10% above that on Hartree–Fock's levels, and its rate at kT = 3 eV is 12% above theirs."}, "in_ωB97M-V": {"dipole_moment_D": 2.27, "mean_polarisability_Å³": 14.5}, "atoms_in_ωB97X-D3(BJ)_Å": "Ge 0.000 0.000 0.000; F 0.423 -1.666 -0.020; F 0.076 0.481 -1.649; I 1.677 1.236 1.272; I -2.294 0.234 0.800", "run_times": ["ωB97X-D3(BJ) relaxations of a neutral species, with its vibrations, and its single points in four functionals and with spin–orbit coupling, and its ions at that structure, its Hartree–Fock orbitals and its dipole in small fields, in PySCF (5 atoms): 692 s on 8 vCPUs (AMD EPYC).", "ωB97X-D3(BJ) single points of a neutral and its cation, with the neutral's Hartree–Fock orbitals and G0W0 levels, in PySCF (5 atoms): 118 s on 4 vCPUs (Intel Xeon)."]}